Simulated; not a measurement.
{"material": "amorphous Al₆₅Si₂₂B₁₃ oxynitride with 5% N", "family": "silicate glasses and oxynitrides", "design": {"base": "Al", "second": "B", "second_percent": 13, "third": "Si", "third_percent": 22, "fourth": null, "fourth_percent": 0, "nitrogen": 5}, "nominal_atomic_percent": {"Al": 25.28, "B": 5.06, "N": 3.06, "O": 58.05, "Si": 8.56}, "method": "One cell of this glass, which learned potentials quenched from the melt and DFT then relaxed. One cell's values scatter about the glass's. Springs kept the hot anions from pairing. So fast a quench leaves more disorder than a real glass has, and the composition may really crystallise or unmix. VASP then calculated the cells in r²SCAN+rVV10 at one k-point, without spin. A cell counts as relaxed if no force is over 0.15 eV/Å. A learned potential proposes how the ions follow a strain or a field, and directions in which it slides are pinned. That can leave one cell's modulus a fifth too high. The moduli are Voigt's averages, an upper bound. Neighbours are counted within 1.32 times the cation's usual distance to its three nearest anions, and their means are over the cations. The mean bond length averages each kind of bond's median. The formation energy is from the elements' crystals and molecules, whose runs had their own cutoff and k-meshes, with no correction. The electrons' responses are plain r²SCAN's. The spectrum is of independent electrons on a finer mesh, with the empty bands raised by HSE06's shift. Tauc's line is fitted where α is 30,000 to 200,000 per cm, and no gap is given where it ends well below the cells' lowest transitions. The index is at 633 nm, from ε∞ in a finite field, with that spectrum's dispersion.", "check_against_measurements": {"summary": "Against measurements on dense films and bulk glasses of oxides and oxynitrides, this method's mean error, and its root-mean-square error in a change, were: density 1% low and 5% (45 cases); Young's modulus 18% low and 21% (29 cases); index 1% high and 3% (34 cases); dielectric constant κ 3% low and 37% (76 cases); Tauc gap 13% low and 23% (31 cases, and 1 with no value). Over amorphous materials of all sorts, they were 1% high and 2% for 50 bond lengths, and 1% high and 13% for 53 coordination numbers. No formation energy or thermal conductivity was compared.", "properties": {"density": {"bar": "met", "least_change_taken_as_resolved": "12%"}, "Young's modulus": {"bar": "missed, with an error in a change of 21% (23% among films), against a bar of 11% and 64% for predicting no change", "least_change_taken_as_resolved": "26%"}, "refractive index": {"bar": "missed, with an error in a change of 4.1% among films, against a bar of 3.5% and 19% for predicting no change", "least_change_taken_as_resolved": "7%"}, "dielectric constant κ": {"bar": "missed, with an error in a change of 37% (45% among films), against a bar of 15% and 90% for predicting no change", "least_change_taken_as_resolved": "45%"}, "Tauc gap": {"bar": "missed, with an error in a change of 23%, against a bar of 9% and 39% for predicting no change", "least_change_taken_as_resolved": "26%"}, "mean bond length": {"bar": "missed, with an error in a change of 2.7% among films, against a bar of 2% and 22% for predicting no change", "least_change_taken_as_resolved": "4%"}, "mean coordination number": {"bar": "missed, with an error in a change of 13% (15% among films), against a bar of 10% and 69% for predicting no change", "least_change_taken_as_resolved": "17%"}}}, "atoms_in_the_cell": {"Al": 26, "B": 5, "N": 3, "O": 58, "Si": 8}, "density_g_per_cm3": 2.849, "youngs_modulus_gpa": 118.236, "mean_coordination": 4.308, "mean_bond_length_angstrom": 1.745, "formation_energy_ev_per_atom": -2.952, "bulk_modulus_gpa": 92.979, "shear_modulus_gpa": 45.897, "failures": [], "structure_from_the_learned_potential": {"cubic_cell_side_angstrom": 10.463, "positions_angstrom": {"Al": [[2.036, 3.632, 4.7], [1.057, 5.649, 1.567], [0.984, 8.467, 3.199], [3.621, 7.308, 7.521], [7.529, 0.451, 5.331], [5.591, 5.046, 6.222], [8.686, 5.062, 6.888], [5.407, 2.996, 4.073], [1.812, 7.729, 0.003], [7.063, 2.244, 10.057], [7.496, 5.461, 3.83], [4.967, 1.676, 1.327], [0.037, 9.978, 6.284], [1.823, 1.892, 7.397], [8.841, 7.703, 5.126], [2.407, 5.011, 7.117], [4.389, 10.392, 6.335], [6.929, 0.672, 2.772], [2.072, 0.139, 1.262], [6.227, 8.517, 6.083], [7.177, 8.058, 1.371], [0.707, 0.035, 9.219], [9.116, 9.681, 3.175], [3.645, 4.459, 2.048], [0.348, 7.617, 7.703], [9.354, 6.625, 9.895]], "B": [[9.615, 9.317, 0.651], [0.928, 0.984, 4.668], [1.862, 6.704, 5.468], [4.31, 2.653, 6.284], [2.867, 4.834, 9.999]], "N": [[1.093, 2.182, 3.969], [1.868, 6.851, 6.969], [1.814, 4.251, 2.552]], "O": [[4.677, 8.397, 3.428], [9.904, 3.006, 1.769], [1.714, 9.548, 10.421], [4.31, 5.781, 2.997], [6.253, 4.459, 4.6], [4.113, 5.678, 6.938], [0.379, 7.479, 9.494], [5.763, 6.84, 5.165], [9.036, 3.365, 6.927], [8.871, 8.087, 0.662], [8.451, 0.709, 3.775], [2.55, 4.441, 8.768], [6.746, 6.855, 2.793], [2.491, 1.117, 8.894], [1.282, 7.392, 1.772], [2.113, 5.855, 0.156], [2.044, 5.359, 5.156], [0.156, 1.621, 8.283], [3.83, 3.043, 4.98], [7.597, 8.969, 4.943], [6.137, 10.353, 6.321], [3.299, 7.833, 9.387], [8.978, 0.678, 6.474], [2.505, 9.642, 2.662], [5.212, 1.986, 9.813], [10.319, 9.695, 1.828], [9.666, 8.014, 3.596], [4.731, 9.961, 9.0], [9.88, 5.398, 0.734], [1.764, 7.68, 4.571], [0.819, 9.47, 7.808], [6.765, 1.599, 1.263], [4.397, 8.628, 6.639], [7.378, 7.9, 7.273], [5.642, 8.357, 0.53], [9.932, 8.29, 6.29], [3.681, 0.667, 0.622], [7.586, 6.553, 9.75], [4.679, 3.039, 2.448], [7.934, 3.699, 0.028], [1.832, 3.416, 6.546], [6.38, 1.601, 4.336], [7.537, 9.529, 2.24], [1.243, 0.877, 6.029], [3.663, 0.014, 4.786], [5.394, 7.271, 8.626], [6.938, 5.376, 7.405], [0.329, 10.181, 4.357], [8.127, 4.59, 2.554], [8.542, 5.926, 5.226], [3.786, 1.527, 6.913], [9.544, 6.134, 7.988], [5.318, 3.343, 6.767], [3.824, 4.299, 0.326], [9.646, 10.105, 10.043], [1.504, 1.724, 1.288], [7.907, 1.667, 8.678], [5.06, 0.311, 2.589]], "Si": [[5.25, 6.928, 3.581], [6.93, 6.772, 8.314], [0.925, 2.743, 2.363], [4.006, 0.893, 9.494], [3.982, 9.839, 3.387], [9.095, 1.91, 7.644], [4.816, 8.438, 9.644], [8.873, 4.119, 1.241]]}}, "structure_relaxed_by_dft": {"cubic_cell_side_angstrom": 10.436, "positions_angstrom": {"Al": [[2.028, 3.63, 4.672], [1.052, 5.632, 1.567], [0.992, 8.452, 3.194], [3.621, 7.276, 7.51], [7.509, 0.457, 5.313], [5.584, 5.034, 6.208], [8.664, 5.05, 6.87], [5.389, 2.986, 4.065], [1.808, 7.704, 0.008], [7.031, 2.245, 10.01], [7.485, 5.429, 3.81], [4.959, 1.676, 1.317], [0.026, 9.943, 6.271], [1.807, 1.887, 7.378], [8.822, 7.672, 5.094], [2.386, 4.996, 7.087], [4.375, 10.363, 6.329], [6.926, 0.679, 2.754], [2.054, 0.135, 1.261], [6.219, 8.504, 6.082], [7.168, 8.035, 1.372], [0.708, 0.044, 9.201], [9.111, 9.663, 3.178], [3.646, 4.452, 2.045], [0.343, 7.602, 7.691], [9.327, 6.613, 9.878]], "B": [[9.601, 9.306, 0.656], [0.926, 0.973, 4.654], [1.86, 6.707, 5.462], [4.304, 2.647, 6.282], [2.865, 4.807, 9.966]], "N": [[1.087, 2.171, 3.955], [1.867, 6.842, 6.96], [1.814, 4.237, 2.551]], "O": [[4.675, 8.388, 3.435], [9.873, 2.995, 1.759], [1.711, 9.518, 10.392], [4.301, 5.784, 2.981], [6.235, 4.449, 4.588], [4.095, 5.651, 6.898], [0.375, 7.463, 9.476], [5.761, 6.825, 5.17], [9.005, 3.355, 6.899], [8.86, 8.074, 0.657], [8.443, 0.721, 3.765], [2.543, 4.415, 8.733], [6.747, 6.845, 2.8], [2.461, 1.112, 8.879], [1.293, 7.373, 1.775], [2.108, 5.83, 0.154], [2.007, 5.352, 5.141], [0.147, 1.625, 8.263], [3.819, 3.048, 4.975], [7.589, 8.95, 4.935], [6.121, 10.336, 6.304], [3.283, 7.803, 9.366], [8.955, 0.666, 6.457], [2.504, 9.624, 2.658], [5.192, 1.984, 9.775], [10.319, 9.678, 1.831], [9.65, 7.984, 3.576], [4.704, 9.93, 8.973], [9.85, 5.388, 0.741], [1.786, 7.686, 4.564], [0.799, 9.447, 7.798], [6.757, 1.608, 1.244], [4.386, 8.603, 6.626], [7.353, 7.9, 7.291], [5.628, 8.335, 0.541], [9.907, 8.251, 6.268], [3.668, 0.666, 0.624], [7.558, 6.527, 9.754], [4.666, 3.031, 2.446], [7.926, 3.691, 10.416], [1.812, 3.402, 6.517], [6.363, 1.595, 4.323], [7.534, 9.511, 2.23], [1.238, 0.862, 6.017], [3.654, 0.036, 4.779], [5.362, 7.226, 8.61], [6.927, 5.366, 7.386], [0.324, 10.138, 4.343], [8.054, 4.55, 2.514], [8.53, 5.897, 5.204], [3.772, 1.523, 6.915], [9.508, 6.122, 7.977], [5.33, 3.323, 6.751], [3.829, 4.28, 0.323], [9.624, 10.115, 10.034], [1.496, 1.723, 1.265], [7.865, 1.642, 8.639], [5.058, 0.316, 2.576]], "Si": [[5.246, 6.918, 3.586], [6.913, 6.75, 8.312], [0.922, 2.734, 2.352], [3.985, 0.892, 9.467], [3.978, 9.828, 3.381], [9.063, 1.899, 7.62], [4.8, 8.409, 9.628], [8.842, 4.102, 1.215]]}}, "run_times": ["melt and quench on the learned potential PET-MAD-S 1.6 (with VASP's single points, to correct its pressure), 6 runs (100 to 103 atoms): 5,760 to 5,986 s each on 4 vCPUs (AMD EPYC).", "r²SCAN+rVV10 relaxation in VASP, 6 runs (100 to 103 atoms): 200 to 579 s each on 16 vCPUs (AMD EPYC, Intel Xeon).", "r²SCAN response to a field in VASP, 4 runs (100 to 103 atoms): 653 to 1,139 s each on 16 vCPUs (AMD EPYC).", "r²SCAN+rVV10 force constants in VASP, 4 runs (100 to 103 atoms): 442 to 637 s each on 16 vCPUs (AMD EPYC).", "r²SCAN+rVV10 elastic constants in VASP, 6 runs (100 to 103 atoms): 553 to 1,034 s each on 16 vCPUs (AMD EPYC, Intel Xeon).", "HSE06 levels in VASP, 4 runs (100 to 103 atoms): 112 to 121 s each on 16 vCPUs (AMD EPYC, Intel Xeon).", "r²SCAN optical spectrum in VASP, 4 runs (100 to 103 atoms): 428 to 472 s each on 16 vCPUs (AMD EPYC, Intel Xeon)."]}